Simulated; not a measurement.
{"material": "I4₁/amd Mo₂N(101) on Cmcm TiSi₂(010)", "family": "joints between two conductors", "design": {"substrate": "TiSi2 Cmcm", "film": "Mo2N", "fit": 1}, "method": "One abrupt interface between two stoichiometric slabs in vacuum, at 0 K, with the film strained to the substrate. Indices are on the axes of each space group's standard setting. Each crystal was relaxed beforehand in r²SCAN+rVV10 in VASP. The learned potential PET-MAD ranked its faces and endings, and with D3 chose the arrangement, and but for magnetic metals and some other magnets set the film's thinning and inner displacements and each slab's far face, which DFT holds as they are. r²SCAN+rVV10 in our DFT code (PAW, 480 eV, dipole correction) relaxed up to 6 Å on each side of the interface, and the same atoms of each slab alone, for up to three pairs of endings. The values are those of the pair with the highest work of separation less the cost of its two cuts, which is the potential's less what the bare slabs gain in DFT.", "check_against_measurements": {"summary": "The works were compared with published values for 30 pairs. The 6 pairs of solid elements, whose values rest on estimated surface energies, were 0.27 J/m² off (root mean square), but the 24 of a metal on a carbide, nitride or boride, mostly measured as liquid drops and then raised by 28% (the median by which the solid metals' calculated surface energies exceed their liquids' measured surface tensions), were 1.3 J/m² too high on average, and their differences hardly beat predicting none (1.15 against 1.26 J/m²). The work functions of 41 faces, nearly all of elements, were 0.31 eV off, and 0.11 eV too low on average. Works between other compounds, and the distance, are unchecked. About a fifth of the library was added after this comparison: most of its magnets, ordered alloys and semimetals, every crystal of over 24 atoms, and those with Pr, Nd or a noble gas.", "properties": {"work of separation": {"bar": "missed, with an error in a change of 1.18 J/m², against a bar of 0.45 and 1.44 for predicting no change", "least_change_taken_as_resolved": "1.45 J/m²"}, "contact potential": {"bar": "missed, with an error in a change of 0.41 eV, against a bar of 0.30 and 0.82 for predicting no change", "least_change_taken_as_resolved": "0.45 eV"}}}, "warnings": ["Nothing tests how far the two crystals would react in time, or whether this interface could be grown. Other faces, endings or oxygen contents can give very different values."], "substrate": {"formula": "TiSi2", "space_group": "Cmcm", "lattice_lengths_A": [3.522, 13.501, 3.563], "face": "(010)", "cells_in_the_ending": 1, "outer_planes_before_relaxing": "Si₂, Ti at 2.0 Å, Si at 2.6 Å", "on_the_relaxed_bare_face": "each element's outermost atom lies at a depth of 0.0 Å for Si and 2.1 Å for Ti", "bare_work_function_eV": 5.3}, "film": {"formula": "Mo2N", "space_group": "I4_1/amd", "lattice_lengths_A": [4.255, 4.255, 7.913], "face": "(101)", "cells_in_the_ending": 1, "outer_planes_before_relaxing": "Mo, Mo at 0.8 Å, MoN at 1.8 Å, MoN at 2.8 Å", "on_the_relaxed_bare_face": "each element's outermost atom lies at a depth of 0.0 Å for Mo and 1.2 Å for N", "note": "The lattice lengths are the unstrained crystal's, and the bare levels the strained film's.", "bare_work_function_eV": 3.78}, "fit": "5 cells of Mo₂N(101) on 8 of TiSi₂(010), with [1-3-1] along [10-2], in 100.4 Å² and 216 atoms; the film is strained by +3.3% and +1.7% in the plane and −1.6% along its normal", "values": {"work_of_separation_J_per_m2": 4.6, "shortest_distance_across_A": 2.33, "contact_potential_eV": -1.52}, "standard_errors": {"work_of_separation_J_per_m2": 0.14, "contact_potential_eV": 0.8, "shortest_distance_across_A": 0.05}, "definitions": {"work_of_separation_J_per_m2": "The energy to part the interface into two relaxed slabs, with the film still strained.", "shortest_distance_across_A": "The shortest distance between an atom of the substrate and one of the film.", "contact_potential_eV": "The film's work function less the substrate's, on the bare faces that join.", "standard_errors": "Rough allowances for tied endings, a field in a slab, charge in r²SCAN's bands or a semimetal's gap on the k-mesh. They aren't statistical, and leave out the method's own error."}, "search": ["the learned potential PET-MAD, with D3's dispersion, relaxed 72 placings of 9 pairs of endings, and has a work of separation of 4.68 J/m² for this one", "TiSi₂ ends, before relaxing and in one cell of its face, in Si₂, Ti at 2.0 Å, Si at 2.6 Å", "Mo₂N ends, before relaxing and in one cell of its face, in Mo, Mo at 0.8 Å, MoN at 1.8 Å, MoN at 2.8 Å"], "other_endings": ["in the same DFT with TiSi₂ ending in Si, Ti at 0.6 Å, Si₂ at 2.6 Å, which ranks 0.17 J/m² behind: contact potential −0.46 eV and work of separation 4.31 J/m², with a bare work function of 4.24 eV for TiSi₂ and Mo–Si nearest across (its joined cell's furthest atom, of Si, moved 1.44 Å; less sure, for a rearranged joined cell)", "in the same DFT with TiSi₂ ending in Ti, Si at 0.6 Å, Si at 2.2 Å, Ti at 2.8 Å, which ranks 0.28 J/m² behind: contact potential +0.07 eV and work of separation 4.36 J/m², with a bare work function of 3.71 eV for TiSi₂ and Mo–Ti nearest across (its joined cell's furthest atom, of Si, moved 1.67 Å; less sure, for a rearranged joined cell)", "another pair of endings ties with the first, in this ranking or in the potential's alone, so its values could have come first"], "bonding": "shortest distance across 2.33 Å (Mo–Si, the film's atom first); contacts within 1.17 times their covalent radii and 0.7 Å of both atoms' shortest: Mo–Si 34.9 per nm² at 2.33–3.10 Å", "structure": {"cell_A": [[3.522, 7.127, 0.0], [-10.567, 7.127, 0.0], [0.0, 0.0, 40.32]], "symbols": "Ti Si Si Ti Si Si Ti Si Si Ti Si Si Ti Si Si Ti Si Si Ti Si Si Ti Si Si Ti Si Si Ti Si Si Ti Si Si Ti Si Si Ti Si Si Ti Si Si Ti Si Si Ti Si Si Ti Si Si Ti Si Si Ti Si Si Ti Si Si Ti Si Si Ti Si Si Ti Si Si Ti Si Si Ti Si Si Ti Si Si Ti Si Si Ti Si Si Ti Si Si Ti Si Si Ti Si Si Ti Si Si Mo N N Mo Mo Mo Mo N N Mo Mo Mo Mo N N Mo Mo Mo Mo N N Mo Mo Mo Mo N N Mo Mo Mo Mo N N Mo Mo Mo Mo N N Mo Mo Mo Mo N N Mo Mo Mo Mo N N Mo Mo Mo Mo N N Mo Mo Mo Mo N N Mo Mo Mo Mo N N Mo Mo Mo Mo N N Mo Mo Mo Mo N N Mo Mo Mo Mo N N Mo Mo Mo Mo N N Mo Mo Mo Mo N N Mo Mo Mo Mo N N Mo Mo Mo Mo N N Mo Mo Mo Mo N N Mo Mo Mo", "substrate_atoms": 96, "positions_from_the_learned_potential_A": [[-7.05, 8.02, 6.92], [-5.29, 9.8, 7.1], [-5.28, 8.02, 8.83], [-7.04, 9.8, 9.5], [-7.04, 8.02, 11.45], [-5.28, 9.8, 11.46], [-5.28, 8.02, 13.44], [-7.05, 9.81, 13.97], [-3.5, 8.02, 15.66], [-5.24, 9.75, 16.1], [-5.4, 8.3, 18.22], [-7.16, 9.77, 17.9], [-7.05, 11.58, 6.92], [-8.81, 6.24, 7.1], [-5.28, 11.58, 8.83], [-7.04, 13.36, 9.5], [-7.04, 11.58, 11.45], [-8.81, 6.24, 11.46], [-5.28, 11.58, 13.44], [-7.05, 13.37, 14.03], [-3.47, 11.57, 15.59], [-8.8, 6.24, 16.11], [-5.22, 11.62, 17.98], [-6.97, 13.24, 18.28], [-3.53, 4.45, 6.92], [-1.76, 6.24, 7.1], [-1.76, 4.45, 8.83], [-3.52, 6.23, 9.5], [-3.52, 4.45, 11.45], [-1.76, 6.24, 11.46], [-1.76, 4.45, 13.44], [-3.54, 6.23, 14.08], [-0.04, 4.48, 15.58], [-1.78, 6.26, 16.21], [-1.86, 4.47, 18.09], [-3.45, 6.25, 18.31], [-3.53, 8.02, 6.92], [-1.76, 9.8, 7.1], [-1.76, 8.02, 8.83], [-3.52, 9.8, 9.5], [-3.52, 8.02, 11.45], [-1.76, 9.8, 11.46], [-1.76, 8.02, 13.44], [-3.49, 9.78, 14.04], [0.01, 8.02, 15.62], [-1.73, 9.78, 16.34], [-1.63, 7.72, 18.31], [-3.7, 9.92, 18.23], [-3.53, 11.58, 6.92], [-5.29, 6.24, 7.1], [-5.28, 4.45, 8.83], [-7.04, 6.23, 9.5], [-3.52, 11.58, 11.45], [-5.28, 6.24, 11.46], [-5.28, 4.45, 13.44], [-7.03, 6.23, 14.01], [-3.56, 4.45, 15.69], [-5.29, 6.24, 16.31], [-5.29, 4.5, 18.29], [-7.25, 6.3, 18.12], [-0.0, 0.89, 6.92], [-8.81, 9.8, 7.1], [-8.81, 8.02, 8.83], [0.0, 2.67, 9.5], [0.0, 0.89, 11.45], [-8.81, 9.8, 11.46], [-8.81, 8.02, 13.44], [-0.02, 2.67, 14.03], [-7.05, 8.03, 15.55], [-8.87, 9.85, 16.12], [-8.85, 8.05, 18.08], [-0.01, 2.8, 18.27], [-0.0, 4.45, 6.92], [1.76, 6.24, 7.1], [1.76, 4.45, 8.83], [0.0, 6.23, 9.5], [0.0, 4.45, 11.45], [1.76, 6.24, 11.46], [1.76, 4.45, 13.44], [-0.0, 6.25, 14.0], [-7.02, 11.55, 15.6], [1.8, 6.19, 16.14], [1.8, 4.44, 18.32], [0.18, 6.27, 18.02], [-0.0, 8.02, 6.92], [-1.76, 2.67, 7.1], [1.76, 8.02, 8.83], [-3.52, 2.67, 9.5], [0.0, 8.02, 11.45], [-1.76, 2.67, 11.46], [1.76, 8.02, 13.44], [-3.54, 2.68, 14.07], [-0.01, 0.89, 15.63], [-1.78, 2.68, 16.24], [1.9, 7.94, 18.04], [-3.21, 2.57, 18.51], [-2.86, 11.36, 33.17], [-2.51, 9.23, 33.4], [-4.7, 11.07, 32.53], [-4.26, 8.95, 32.38], [-1.54, 9.39, 31.59], [-3.52, 11.24, 30.68], [-4.14, 4.58, 29.74], [-0.43, 9.52, 29.71], [-6.06, 4.31, 28.81], [-2.32, 9.3, 28.82], [-4.44, 11.21, 27.85], [-4.92, 4.38, 26.98], [-2.83, 9.16, 26.02], [-3.3, 11.28, 26.06], [-4.02, 4.65, 25.09], [-0.26, 9.62, 25.13], [-5.87, 4.39, 24.17], [-3.54, 9.04, 23.3], [-0.62, 9.58, 22.33], [-4.63, 4.55, 22.32], [-2.56, 9.29, 21.5], [-3.1, 11.4, 21.55], [-3.42, 4.58, 20.26], [-1.78, 9.6, 19.66], [-7.09, 8.51, 33.17], [-6.74, 6.37, 33.4], [-8.93, 8.22, 32.53], [-8.49, 6.1, 32.38], [-5.77, 6.54, 31.59], [-7.74, 8.39, 30.68], [-4.85, 8.86, 29.74], [-4.66, 6.67, 29.71], [-6.77, 8.59, 28.81], [-6.54, 6.45, 28.82], [-8.66, 8.36, 27.85], [-5.63, 8.66, 26.98], [-7.05, 6.31, 26.02], [-7.52, 8.43, 26.06], [-4.72, 8.92, 25.09], [-4.49, 6.77, 25.13], [-6.59, 8.65, 24.18], [-7.83, 6.21, 23.25], [-4.82, 6.69, 22.45], [-5.43, 8.8, 22.4], [-6.66, 6.42, 21.45], [-7.33, 8.51, 21.51], [-4.45, 9.0, 20.56], [-5.49, 6.48, 19.75], [-1.45, 2.81, 33.17], [2.42, 7.8, 33.4], [-3.29, 2.52, 32.53], [0.67, 7.53, 32.38], [-0.14, 0.83, 31.59], [-2.11, 2.69, 30.68], [0.79, 3.15, 29.74], [-9.59, 8.09, 29.71], [-1.13, 2.89, 28.81], [-0.91, 0.74, 28.82], [-3.03, 2.66, 27.85], [0.01, 2.96, 26.98], [2.1, 7.73, 26.02], [-1.89, 2.73, 26.06], [0.91, 3.22, 25.09], [-9.42, 8.19, 25.13], [-0.97, 2.98, 24.2], [1.35, 7.68, 23.34], [-9.9, 8.09, 22.49], [0.23, 3.09, 22.47], [2.24, 7.81, 21.46], [-1.66, 2.79, 21.54], [1.22, 3.21, 20.63], [-0.02, 0.89, 19.87], [2.77, 5.66, 33.17], [-7.44, 10.65, 33.4], [0.94, 5.37, 32.53], [1.38, 3.25, 32.38], [-6.48, 10.81, 31.59], [2.12, 5.54, 30.68], [-5.55, 13.13, 29.74], [-5.36, 10.94, 29.71], [-7.47, 12.86, 28.81], [-7.25, 10.72, 28.82], [1.2, 5.51, 27.85], [-6.33, 12.93, 26.98], [-7.76, 10.58, 26.02], [2.34, 5.58, 26.06], [-8.95, 6.07, 25.09], [-5.19, 11.04, 25.13], [-7.32, 12.97, 24.19], [-8.47, 10.46, 23.35], [-5.53, 10.96, 22.41], [-6.18, 13.04, 22.39], [-7.47, 10.68, 21.62], [2.42, 5.7, 21.55], [-8.58, 6.19, 20.64], [-6.76, 11.13, 19.81], [-2.16, 7.08, 33.17], [-1.8, 4.95, 33.4], [-4.0, 6.8, 32.53], [-3.56, 4.68, 32.38], [-0.84, 5.11, 31.59], [-2.81, 6.96, 30.68], [0.08, 7.43, 29.74], [0.27, 5.24, 29.71], [-1.84, 7.16, 28.81], [-1.61, 5.02, 28.82], [-3.73, 6.93, 27.85], [-0.7, 7.23, 26.98], [-2.12, 4.88, 26.02], [-2.59, 7.0, 26.06], [0.21, 7.5, 25.09], [0.44, 5.34, 25.13], [-1.65, 7.24, 24.13], [-2.82, 4.8, 23.31], [0.01, 5.29, 22.59], [-0.48, 7.4, 22.28], [-1.78, 5.02, 21.47], [-2.42, 7.11, 21.4], [0.49, 7.71, 20.23], [-0.41, 4.97, 19.95]], "relaxed_positions_A": [[-7.05, 8.02, 6.92], [-5.29, 9.8, 7.1], [-5.28, 8.02, 8.83], [-7.04, 9.8, 9.5], [-7.04, 8.02, 11.45], [-5.28, 9.8, 11.46], [-5.28, 8.02, 13.44], [-7.05, 9.81, 13.98], [-3.5, 8.02, 15.68], [-5.26, 9.76, 16.08], [-5.37, 8.26, 18.23], [-7.13, 9.74, 17.91], [-7.05, 11.58, 6.92], [-8.81, 6.24, 7.1], [-5.28, 11.58, 8.83], [-7.04, 13.36, 9.5], [-7.04, 11.58, 11.45], [-8.81, 6.24, 11.46], [-5.28, 11.58, 13.44], [-7.04, 13.37, 14.03], [-3.49, 11.58, 15.61], [-8.8, 6.24, 16.1], [-5.28, 11.59, 17.98], [-6.97, 13.26, 18.28], [-3.53, 4.45, 6.92], [-1.76, 6.24, 7.1], [-1.76, 4.45, 8.83], [-3.52, 6.23, 9.5], [-3.52, 4.45, 11.45], [-1.76, 6.24, 11.46], [-1.76, 4.45, 13.44], [-3.53, 6.24, 14.07], [-0.03, 4.48, 15.59], [-1.78, 6.27, 16.22], [-1.86, 4.45, 18.09], [-3.46, 6.24, 18.35], [-3.53, 8.02, 6.92], [-1.76, 9.8, 7.1], [-1.76, 8.02, 8.83], [-3.52, 9.8, 9.5], [-3.52, 8.02, 11.45], [-1.76, 9.8, 11.46], [-1.76, 8.02, 13.44], [-3.5, 9.78, 14.04], [-0.01, 8.01, 15.63], [-1.74, 9.78, 16.32], [-1.65, 7.72, 18.39], [-3.72, 9.93, 18.28], [-3.53, 11.58, 6.92], [-5.29, 6.24, 7.1], [-5.28, 4.45, 8.83], [-7.04, 6.23, 9.5], [-3.52, 11.58, 11.45], [-5.28, 6.24, 11.46], [-5.28, 4.45, 13.44], [-7.03, 6.23, 14.01], [-3.56, 4.45, 15.68], [-5.3, 6.24, 16.31], [-5.32, 4.5, 18.32], [-7.27, 6.2, 18.2], [-0.0, 0.89, 6.92], [-8.81, 9.8, 7.1], [-8.81, 8.02, 8.83], [0.0, 2.67, 9.5], [0.0, 0.89, 11.45], [-8.81, 9.8, 11.46], [-8.81, 8.02, 13.44], [-0.01, 2.66, 14.03], [-7.05, 8.02, 15.56], [-8.86, 9.83, 16.11], [-8.78, 8.0, 18.13], [0.01, 2.81, 18.29], [-0.0, 4.45, 6.92], [1.76, 6.24, 7.1], [1.76, 4.45, 8.83], [0.0, 6.23, 9.5], [0.0, 4.45, 11.45], [1.76, 6.24, 11.46], [1.76, 4.45, 13.44], [-0.0, 6.24, 14.01], [-7.03, 11.56, 15.62], [1.79, 6.2, 16.13], [1.81, 4.44, 18.28], [0.18, 6.3, 18.04], [-0.0, 8.02, 6.92], [-1.76, 2.67, 7.1], [1.76, 8.02, 8.83], [-3.52, 2.67, 9.5], [0.0, 8.02, 11.45], [-1.76, 2.67, 11.46], [1.76, 8.02, 13.44], [-3.54, 2.68, 14.06], [-0.0, 0.89, 15.65], [-1.78, 2.68, 16.21], [1.9, 7.98, 18.08], [-3.24, 2.59, 18.49], [-2.82, 11.43, 33.24], [-2.47, 9.3, 33.47], [-4.66, 11.14, 32.6], [-4.22, 9.03, 32.45], [-1.5, 9.46, 31.66], [-3.48, 11.31, 30.75], [-4.1, 4.65, 29.81], [-0.39, 9.59, 29.78], [-6.02, 4.38, 28.88], [-2.27, 9.37, 28.89], [-4.39, 11.28, 27.93], [-4.88, 4.45, 27.06], [-2.79, 9.23, 26.09], [-3.26, 11.35, 26.13], [-3.97, 4.72, 25.16], [-0.22, 9.69, 25.21], [-5.83, 4.43, 24.23], [-3.51, 9.15, 23.38], [-0.6, 9.63, 22.4], [-4.59, 4.59, 22.36], [-2.55, 9.33, 21.57], [-3.06, 11.46, 21.58], [-3.37, 4.58, 20.28], [-1.78, 9.63, 19.72], [-7.05, 8.58, 33.24], [-6.69, 6.45, 33.47], [-8.88, 8.29, 32.6], [-8.45, 6.17, 32.45], [-5.73, 6.61, 31.66], [-7.7, 8.46, 30.75], [-4.81, 8.93, 29.81], [-4.62, 6.74, 29.78], [-6.73, 8.66, 28.88], [-6.5, 6.52, 28.89], [-8.62, 8.43, 27.93], [-5.59, 8.73, 27.06], [-7.01, 6.38, 26.09], [-7.48, 8.5, 26.13], [-4.68, 9.0, 25.16], [-4.45, 6.84, 25.21], [-6.54, 8.7, 24.24], [-7.75, 6.29, 23.36], [-4.78, 6.76, 22.51], [-5.38, 8.88, 22.45], [-6.61, 6.48, 21.56], [-7.27, 8.56, 21.52], [-4.46, 9.02, 20.62], [-5.49, 6.49, 19.82], [-1.41, 2.88, 33.24], [2.46, 7.87, 33.47], [-3.25, 2.59, 32.6], [0.71, 7.6, 32.45], [-0.09, 0.91, 31.66], [-2.07, 2.76, 30.75], [0.83, 3.23, 29.81], [-9.55, 8.16, 29.78], [-1.09, 2.96, 28.88], [-0.87, 0.82, 28.89], [-2.99, 2.73, 27.93], [0.05, 3.03, 27.06], [2.15, 7.8, 26.09], [-1.85, 2.8, 26.13], [0.96, 3.29, 25.16], [-9.38, 8.26, 25.21], [-0.92, 3.03, 24.25], [1.33, 7.72, 23.39], [-9.93, 8.14, 22.52], [0.34, 3.18, 22.54], [2.22, 7.86, 21.46], [-1.56, 2.8, 21.65], [1.23, 3.29, 20.7], [0.04, 0.92, 19.88], [2.81, 5.73, 33.24], [-7.4, 10.72, 33.47], [0.98, 5.44, 32.6], [1.42, 3.32, 32.45], [-6.43, 10.88, 31.66], [2.16, 5.61, 30.75], [-5.51, 13.2, 29.81], [-5.32, 11.01, 29.78], [-7.43, 12.94, 28.88], [-7.21, 10.79, 28.89], [1.24, 5.58, 27.93], [-6.29, 13.01, 27.06], [-7.72, 10.66, 26.09], [2.38, 5.65, 26.13], [-8.91, 6.15, 25.16], [-5.15, 11.11, 25.21], [-7.28, 12.99, 24.24], [-8.39, 10.53, 23.46], [-5.5, 11.06, 22.5], [-6.09, 13.12, 22.44], [-7.44, 10.73, 21.7], [2.52, 5.82, 21.6], [-8.51, 6.26, 20.68], [-6.81, 11.14, 19.85], [-2.12, 7.15, 33.24], [-1.76, 5.02, 33.47], [-3.95, 6.87, 32.6], [-3.51, 4.75, 32.45], [-0.8, 5.18, 31.66], [-2.77, 7.04, 30.75], [0.13, 7.5, 29.81], [0.31, 5.31, 29.78], [-1.8, 7.23, 28.88], [-1.57, 5.09, 28.89], [-3.69, 7.01, 27.93], [-0.66, 7.3, 27.06], [-2.08, 4.95, 26.09], [-2.55, 7.08, 26.13], [0.25, 7.57, 25.16], [0.48, 5.41, 25.21], [-1.63, 7.28, 24.18], [-2.82, 4.89, 23.35], [0.05, 5.36, 22.64], [-0.49, 7.45, 22.34], [-1.75, 5.06, 21.53], [-2.34, 7.15, 21.28], [0.48, 7.75, 20.25], [-0.44, 5.0, 19.96]], "largest_force_eV_per_A": 0.071}, "run_times": ["structure search with the learned potential PET-MAD and D3 (216 atoms): 405 s on 16 vCPUs (Intel Xeon).", "r²SCAN+rVV10 relaxation of a slab in our DFT code, 7 runs (96 to 216 atoms): 88 to 1,194 s each on 16 vCPUs (AMD EPYC, Intel Xeon).", "r²SCAN+rVV10 single point of a slab in our DFT code, 3 runs (216 atoms): 217 to 330 s each on 60 vCPUs (AMD EPYC, Intel Xeon).", "r²SCAN+rVV10 single point of a slab in our DFT code, 4 runs (96 to 120 atoms): 94 to 162 s each on 16 vCPUs (AMD EPYC)."]}